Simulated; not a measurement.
{"formula": "C16H14Cl2CuN4S2", "space_group": "P2_1/c", "property": "orbital make-up of the electronic states", "method": {"name": "r²SCAN+rVV10, with Löwdin's projections of the states", "program": "our DFT code", "known_error": "In our tests on 61 crystals, our DFT code and VASP agreed within 0.05 eV on a centre and 1 point on a share nine times in ten, but another choice of orbitals often changes a share by 10 to 60% of itself, and typically moves a centre by 0.1 eV, or by 0.3 for an early metal's d and 0.7 for a metal's p."}, "notes": ["Our DFT code projects the states on free atoms' orbitals, made orthogonal by Löwdin's method, and our own script averages over energy, so counts and shares are approximate.", "A shell's centre is the mean energy of the middle 80% of its filled states, over all its element's atoms, and its marks are the means around their 10% and 90% points. Its count includes its share of the bonds, so a formally empty shell has one too.", "What a shell has below the lowest energy that is counted, as in the 2s bands of N, O and F, is left out, so its count can be short.", "Energies are from the valence-band top, and states are counted down to −12 eV. A shell may have gaps between its marks, so its centre is a mean and needn't be a level. Weight in a distant band can pull a mark far out, and the centre too.", "The shares of the highest filled and the lowest empty state are means over any states that are degenerate with them. Those within 0.3 eV can differ, since a flatter band nearby can outweigh that state.", "The rest of the states lies in shells that aren't named, such as most elements' outer s, or in no orbital, as between the atoms. Most metals' empty p shells aren't projected on, so their neighbours' counts and shares take in part of that weight.", "The remaining notes are on the crystal's structure and ground state.", "r²SCAN binds monovalent Cu in halides too weakly against divalent Cu and the metal, by 0.3 to 0.5 eV for each Cu atom in our tests against measurement. So it makes the real CuCl, CuBr and CuI unstable, and halides with less Cu too stable.", "Without a U, the gap in r²SCAN+rVV10 of a compound with moments on an open d shell can be several times too narrow.", "r²SCAN+rVV10 can choose the wrong magnetic order, or give one to a crystal that really has none."], "caution": "The crystal's structure or ground state is in some doubt; see the notes after the results.", "structure": {"cell": {"a": 8.546, "b": 9.897, "c": 12.091, "beta": 122.36}, "sites": [["Cu", "2a", 0, 0, 0], ["C", "4e", 0.0043, -0.0156, 0.6559], ["C", "4e", 0.0303, 0.5204, 0.7488], ["C", "4e", 0.158, 0.5965, 0.1952], ["C", "4e", 0.2319, 0.5934, 0.4054], ["C", "4e", 0.4311, 0.2179, 0.9248], ["C", "4e", 0.4698, 0.1368, 0.4647], ["C", "4e", 0.4798, 0.0924, 0.5779], ["C", "4e", 0.4905, 0.0431, 0.3872], ["N", "4e", 0.0803, 0.5211, 0.375], ["N", "4e", 0.2737, 0.6332, 0.3194], ["H", "4e", 0.0883, 0.5149, 0.9446], ["H", "4e", 0.149, 0.5811, 0.7704], ["H", "4e", 0.1901, 0.635, 0.1255], ["H", "4e", 0.3187, 0.2088, 0.8219], ["H", "4e", 0.3961, 0.1616, 0.9861], ["H", "4e", 0.4639, 0.1654, 0.6379], ["H", "4e", 0.479, 0.0763, 0.2974], ["S", "4e", 0.3783, 0.6299, 0.5715], ["Cl", "4e", 0.1349, 0.2041, 0.063]], "relaxed_in": "r²SCAN+rVV10", "starting_structure": "a measured one from the Crystallography Open Database"}, "values": {"filled_shells": {"Cu 3d": {"electrons_per_atom": 9.3, "centre_eV": -2.65, "lower_mark_eV": -4.5, "upper_mark_eV": -1.3}, "C 2p": {"electrons_per_atom": 2.6, "centre_eV": -5.29, "lower_mark_eV": -9.2, "upper_mark_eV": -1.7}, "N 2p": {"electrons_per_atom": 3.3, "centre_eV": -4.66, "lower_mark_eV": -9.0, "upper_mark_eV": -1.4}, "H 1s": {"electrons_per_atom": 0.7, "centre_eV": -5.99, "lower_mark_eV": -9.5, "upper_mark_eV": -3.1}, "S 3p": {"electrons_per_atom": 3.8, "centre_eV": -3.09, "lower_mark_eV": -6.8, "upper_mark_eV": -0.7}, "Cl 3p": {"electrons_per_atom": 5.6, "centre_eV": -1.81, "lower_mark_eV": -3.8, "upper_mark_eV": -0.9}}, "shares_within_0.3_eV_of_the_valence_band_top_percent": {"Cl 3p": 36, "Cu 3d": 26, "N 2p": 23, "C 2p": 5, "H 1s": 1, "S 3p": 1, "the rest": 7}, "shares_within_0.3_eV_of_the_conduction_band_bottom_percent": {"Cu 3d": 49, "Cl 3p": 25, "N 2p": 15, "C 2p": 3, "H 1s": 1, "the rest": 7}, "shares_of_the_highest_filled_state_percent": {"Cl 3p": 36, "Cu 3d": 25, "N 2p": 23, "C 2p": 7, "H 1s": 1, "S 3p": 1, "the rest": 6}, "shares_of_the_lowest_empty_state_percent": {"Cu 3d": 49, "Cl 3p": 25, "N 2p": 14, "C 2p": 3, "H 1s": 1, "S 3p": 1, "the rest": 7}, "other_spins_edge_below_the_valence_band_top_eV": 0.47, "other_spins_edge_above_the_conduction_band_bottom_eV": 1.31, "top_and_bottom_have_opposite_spins": true}, "ground_state": {"method": "r²SCAN+rVV10", "program": "our DFT code", "energy_above_hull_meV_per_atom": 266, "magnetic_order": "ferromagnetic", "kind_of_order_is_decided_in_this_method": false}, "notes_on_the_results": {"notes": ["The remaining notes are on the crystal's structure and ground state.", "Its volume ends 6% smaller than in the measured structure from which it began. The calculation leaves out thermal and zero-point expansion.", "The magnetic order is undecided, since the lowest states are too close to rank with confidence. The spins lie 7.8 Å or more apart and hardly couple, so they would be paramagnetic at all but the lowest temperatures."]}, "run_times": {"this_property": ["Our DFT code, r²SCAN+rVV10 single point with density of states (78 atoms, 3×3×3 k-mesh, 252-point k-mesh for the density of states, spin-polarised): 11 min on 16 vCPUs (AMD EPYC)."]}}